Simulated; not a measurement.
{"formula": "CeSe2S", "space_group": "P2_1/m", "property": "band gap", "method": {"name": "HSE06, without phonons or spin–orbit coupling, but for the values that name the coupling", "program": "dft", "known_error": "In our three tests on gaps that end in an empty f level, HSE06 without spin–orbit coupling lay 0 to 1.1 eV above the measured optical gap."}, "notes": ["HSE06's band edges were sought on its k-mesh, at points where the ground state's bands lie at or near their edges, and where its own levels pointed to a narrower gap. So a place that symmetry doesn't fix is usually taken from those bands, and is only rough.", "The change that spin–orbit coupling makes to the gap is from HSE06 made self-consistent with it.", "Coordinates of k are in the reciprocal axes of the conventional cell.", "The remaining notes are on the crystal's structure and ground state.", "r²SCAN leaves the 4f electron of trivalent Ce at the Fermi level, which can make an insulator a metal. A partly filled 4f shell has several states in r²SCAN, and a calculation can end in one that is up to 0.1 eV per atom above the lowest."], "caution": "The crystal's structure or ground state is in some doubt; see the notes after the results.", "structure": {"cell": {"a": 5.504, "b": 4.096, "c": 9.356, "beta": 97.28}, "sites": [["Ce", "2e", 0.2187, 0.25, 0.3551], ["Se", "2e", 0.0466, 0.25, 0.8238], ["Se", "2e", 0.6293, 0.25, 0.8443], ["S", "2e", 0.735, 0.25, 0.4419]], "relaxed_in": "r²SCAN+rVV10", "starting_structure": "a guess, made by putting other elements into another crystal's structure, and relaxing or resizing it with learned potentials"}, "values": {"band_gap_eV": 1.46, "gap_type": "indirect", "valence_top_at": "near k = (0.15, 0.02, −0.17)", "conduction_bottom_at": "near k = (0, 0.31, 0.16)", "least_direct_gap_eV": 1.57, "least_direct_gap_at": "near k = (0, 0.19, 0.44)", "band_gap_with_spin_orbit_eV": 1.37, "valence_top_with_spin_orbit_at": "near k = (0, 0.15, 0.44)", "least_direct_gap_with_spin_orbit_eV": 1.42}, "ground_state": {"method": "r²SCAN+rVV10", "program": "dft", "energy_above_hull_meV_per_atom": 12, "band_gap_eV": 0.75, "magnetic_order": "none"}, "notes_on_the_results": {"notes": ["The remaining notes are on the crystal's structure and ground state.", "Another structure of this formula, one from Alexandria in space group Cmcm, lies 11 meV per atom below the crystal.", "Its Ce comes out tetravalent, with no moment, which is doubtful in a compound without N, O, F or Cl: in our tests Ce was trivalent in all 30 such compounds that had a gap and a measured structure, though most of their formulas ask for that. So the real crystal, if it exists, may have moments on Ce, and then a narrower gap or none, whatever the method's usual error."]}, "run_times": {"this_property": ["HSE06 single point with band energies, 2 runs (8 atoms, bands at 10 k-points): 2.5 min (36 k-points) and 3.6 min (80 k-points) on 16 vCPUs.", "r²SCAN+SOC single point with band energies (8 atoms, 60 k-points, with a search for the band edges over many further k-points): 16 s on 16 vCPUs (Intel Xeon).", "HSE06+SOC single point with band energies (8 atoms, 36 k-points, bands at 5 k-points): 8.8 min on 16 vCPUs (Intel Xeon).", "r²SCAN single point, 2 runs (8 atoms): 14 s (48 k-points) and 23 s (180 k-points) on 4 vCPUs (Intel Xeon).", "r²SCAN single point with band energies (8 atoms, 120 k-points, bands at 186 k-points): 9 s on 16 vCPUs (AMD EPYC).", "r²SCAN single point with band energies, 2 runs (8 atoms, 120 k-points): 9 s (bands at 15 k-points) and 13 s (bands at 59 k-points) on 4 vCPUs (AMD EPYC).", "Together these used 4.2 vCPU-hours."]}}